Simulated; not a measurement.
{"formula": "SrCaAl2Si2N6", "space_group": "P1", "property": "electric field gradients and quadrupole couplings", "method": {"name": "r²SCAN", "program": "dft", "known_error": "In our tests on 74 crystals, 83 quadrupole couplings of various elements lay typically 10% from the measured ones, and within 25% four times in five, though small ones can be far off."}, "notes": ["The gradients are for atoms at rest. Vzz is the tensor's principal value of largest size. A coupling is the size of eQVzz/h, for the isotope's tabulated quadrupole moment Q (Stone, IAEA, INDC(NDS)-0833, 2021). A site's number counts its element's sites in the structure's order.", "The remaining notes are on the crystal's structure and ground state.", "The gap in r²SCAN is typically 20 to 30% too narrow, by our tests."], "caution": "Some of these results are doubtful; see the notes after them.", "structure": {"cell": {"a": 5.109, "b": 5.681, "c": 5.717, "alpha": 119.87, "beta": 90.1, "gamma": 90.16}, "sites": [["Sr", "1a", 0, 0, 0], ["Ca", "1a", 0.4976, 0.6258, 0.6131], ["Al", "1a", 0.0228, 0.3047, 0.6474], ["Al", "1a", 0.525, 0.3474, 0.9887], ["Si", "1a", 0.0177, 0.6563, 0.2974], ["Si", "1a", 0.5205, 0.994, 0.3427], ["N", "1a", 0.3559, 0.683, 0.2365], ["N", "1a", 0.3806, 0.23, 0.6487], ["N", "1a", 0.4995, 0.084, 0.0949], ["N", "1a", 0.8534, 0.9676, 0.419], ["N", "1a", 0.8781, 0.4379, 0.9872], ["N", "1a", 0.991, 0.5526, 0.5306]], "relaxed_in": "r²SCAN", "starting_structure": "a calculated one from the Materials Project"}, "values": {"sites": {"Sr": {"Vzz_1e21_V_per_m2": -4.8, "asymmetry": 0.52, "isotope": "87Sr", "quadrupole_coupling_size_MHz": 35.4, "highest_NQR_line_MHz": 5.76}, "Ca": {"Vzz_1e21_V_per_m2": 2.33, "asymmetry": 0.03, "isotope": "43Ca", "quadrupole_coupling_size_MHz": 2.3, "highest_NQR_line_MHz": 0.492}, "Al1": {"Vzz_1e21_V_per_m2": -1.11, "asymmetry": 0.96, "Vzz_axis": "at 31° to its shortest bond (to N)", "isotope": "27Al", "quadrupole_coupling_size_MHz": 3.95, "highest_NQR_line_MHz": 1.05}, "Al2": {"Vzz_1e21_V_per_m2": 1.19, "asymmetry": 0.64, "Vzz_axis": "towards a neighbouring N", "isotope": "27Al", "quadrupole_coupling_size_MHz": 4.21, "highest_NQR_line_MHz": 1.18}, "Si1": {"Vzz_1e21_V_per_m2": -2.36, "asymmetry": 0.36}, "Si2": {"Vzz_1e21_V_per_m2": -1.86, "asymmetry": 0.21}, "N1": {"Vzz_1e21_V_per_m2": -2.7, "asymmetry": 0.6, "isotope": "14N", "quadrupole_coupling_size_MHz": 1.34, "highest_NQR_line_MHz": 1.2}, "N2": {"Vzz_1e21_V_per_m2": 1.86, "asymmetry": 0.35, "isotope": "14N", "quadrupole_coupling_size_MHz": 0.921, "highest_NQR_line_MHz": 0.77}, "N3": {"Vzz_1e21_V_per_m2": -2.45, "asymmetry": 0.53, "isotope": "14N", "quadrupole_coupling_size_MHz": 1.21, "highest_NQR_line_MHz": 1.07}, "N4": {"Vzz_1e21_V_per_m2": -2.52, "asymmetry": 0.97, "isotope": "14N", "quadrupole_coupling_size_MHz": 1.24, "highest_NQR_line_MHz": 1.23}, "N5": {"Vzz_1e21_V_per_m2": 1.5, "asymmetry": 0.74, "isotope": "14N", "quadrupole_coupling_size_MHz": 0.74, "highest_NQR_line_MHz": 0.691}, "N6": {"Vzz_1e21_V_per_m2": 1.16, "asymmetry": 1.0, "isotope": "14N", "quadrupole_coupling_size_MHz": 0.573, "highest_NQR_line_MHz": 0.572}}}, "ground_state": {"method": "r²SCAN", "program": "dft", "energy_above_hull_meV_per_atom": 12, "magnetic_order": "none"}, "notes_on_the_results": {"notes": ["By Löwdin's projections, Al1's p orbital along the axis of Vzz holds 0.50 electrons, and the two across it 0.46 each on average; Al2's p orbital along the axis of Vzz holds 0.45 electrons, and the two across it 0.48 each on average. These counts move charge from anions to cations, so they compare only between sites with like neighbours, and to about 0.03 electron. In our tests an imbalance of under 0.2 electron followed the gradient poorly.", "Where the asymmetry is near 1, Vzz's sign and axis say little."]}, "run_times": {"this_property": ["r²SCAN single point with electric field gradients (12 atoms, 336 k-points): 10 s on 16 vCPUs (AMD EPYC).", "r²SCAN single point (12 atoms, 336 k-points): 15 s on 16 vCPUs (AMD EPYC).", "Together these used 6.7 vCPU-minutes."]}}